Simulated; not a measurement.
{"formula": "Sc3O3(PO4)", "space_group": "R3m", "property": "Seebeck coefficient against doping and temperature", "of": {"carriers": "holes"}, "method": {"name": "Boltzmann equation at a constant relaxation time, on HSE06's bands with spin–orbit coupling, as our own script fitted them to its levels and r²SCAN's", "program": "The DFT code and BoltzTraP2 26.3.1", "known_error": "In our only tests with gaps over 1 eV in r²SCAN, on three oxides and TiCoSb, whose gaps reach 2.2 eV, it fell short of all 14 measured coefficients, typically by a third."}, "notes": ["BoltzTraP2 interpolated the bands from 152 k-points that symmetry leaves distinct, and misses further points near the edges by about 1 meV.", "Each mass is that of one parabolic band with as many holes and the same conductivity or Seebeck coefficient.", "The values without an axis are for grains of all orientations side by side.", "While one sign of carrier conducts, the coefficient depends on how the relaxation time changes with energy, and not on its length. The second set of values has scattering in proportion to the density of states, which in doped crystals missed measurements by more, nearly always falling short, and sometimes had the wrong sign.", "Doping only moves the Fermi level in the static crystal's bands, which is crude at 10²¹ per cm³. Phonon drag and polarons are left out, and whether the crystal can be so doped or so heated isn't calculated.", "The remaining notes are on the crystal's structure and ground state.", "The gap in r²SCAN is typically 20 to 30% too narrow, by our tests."], "caution": "Some of these results are doubtful; see the notes after them.", "values": {"net_doping_per_cm3": [1e+18, 1e+19, 1e+20, 1e+21], "seebeck_coefficient_microvolt_per_K": {"300 K": [740, 542, 344, 153], "600 K": [811, 613, 415, 219], "900 K": [848, 650, 451, 254]}, "seebeck_coefficient_with_scattering_by_density_of_states_microvolt_per_K": {"300 K": [705, 507, 310, 122], "600 K": [770, 572, 373, 176], "900 K": [808, 610, 411, 213]}, "seebeck_coefficient_by_axis_microvolt_per_K": {"a": {"300 K": [738, 540, 342, 153], "600 K": [815, 617, 419, 224], "900 K": [853, 654, 456, 259]}, "c": {"300 K": [743, 544, 347, 154], "600 K": [806, 608, 410, 213], "900 K": [841, 643, 444, 246]}}, "conductivity_over_relaxation_time_1e18_per_ohm_m_s": {"300 K": [0.0093, 0.092, 0.92, 8.7], "600 K": [0.0071, 0.071, 0.7, 6.6], "900 K": [0.0052, 0.052, 0.52, 4.9]}, "conductivity_over_relaxation_time_by_axis_1e18_per_ohm_m_s": {"a": {"300 K": [0.008, 0.08, 0.79, 7.3], "600 K": [0.0061, 0.061, 0.61, 5.8], "900 K": [0.0046, 0.046, 0.46, 4.3]}, "c": {"300 K": [0.012, 0.12, 1.2, 11], "600 K": [0.009, 0.09, 0.89, 8.4], "900 K": [0.0064, 0.064, 0.63, 6.0]}}, "fermi_level_below_the_valence_band_top_eV": {"300 K": [-0.16, -0.11, -0.04, 0.03], "600 K": [-0.38, -0.26, -0.14, -0.02], "900 K": [-0.63, -0.45, -0.27, -0.08]}, "conductivity_mass_in_electron_masses": {"300 K": [3.0, 3.0, 3.1, 3.3], "600 K": [4.0, 4.0, 4.0, 4.2], "900 K": [5.4, 5.4, 5.5, 5.8]}, "seebeck_mass_in_electron_masses": {"300 K": [6.8, 6.8, 6.7, 6.3], "600 K": [5.9, 5.9, 5.8, 5.7], "900 K": [5.2, 5.2, 5.2, 5.0]}, "highest_power_factor_over_relaxation_time_1e10_W_per_m_K2_s": {"300 K": 20, "600 K": 32, "900 K": 31}, "doping_at_that_power_factor_per_cm3": {"300 K": 9e+20, "600 K": 1e+21, "900 K": 1e+21}, "seebeck_coefficient_at_that_power_factor_microvolt_per_K": {"300 K": 165, "600 K": 219, "900 K": 254}, "gap_of_these_bands_eV": 6.62}, "structure": {"cell": {"a": 8.317, "c": 7.214}, "sites": [["Sc", "9b", 0.1317, 0.8683, 0], ["P", "3a", 0, 0, 0.5974], ["O", "3a", 0, 0, 0.8158], ["O", "9b", 0.2079, 0.7921, 0.7694], ["O", "9b", 0.2321, 0.7679, 0.1987]], "relaxed_in": "r²SCAN", "starting_structure": "a calculated one from the Open Quantum Materials Database"}, "ground_state": {"method": "r²SCAN", "program": "dft", "energy_above_hull_meV_per_atom": 79, "magnetic_order": "none"}, "notes_on_the_results": {"notes": ["The bands are r²SCAN's, corrected by a fit to HSE06's own levels at 54 k-points. Near the edges the fit misses a point that is left out of it by about 8 meV, on average.", "The bands have a gap of 6.62 eV, against a gap of 5.29 eV in r²SCAN with spin–orbit coupling.", "Within 0.3 eV of their top, the valence bands have maxima at the zone-boundary point k = (0.5, 0, 0.5) (3 valleys), at Γ (one valley, 0.11 eV lower) and at a point near k = (0.01, 0, 0.31) (2 valleys, 0.18 eV lower). Here k is in the reciprocal axes of the conventional cell. Valleys with a barrier of under 15 meV between them count as one.", "The highest power factor is sought among the dopings of 10¹⁷ to 10²¹ per cm³ that give the coefficient the carriers' own sign, and leave the Fermi level within 0.5 eV of the gap. At 600 and 900 K it is still rising at one of those limits."]}, "run_times": {"this_property": ["r²SCAN+SOC single point with band energies, 4 runs (11 atoms, 80 k-points): from 10 s (bands at 12 k-points) to 37 s (bands at 127 k-points) on 16 vCPUs (Intel Xeon), summing to 78 s.", "Gaussian-process model of a hybrid's correction to the bands, 4 runs: 1 to 3 s each on 4 vCPUs (AMD EPYC), summing to 8 s.", "HSE06+SOC single point with band energies, 3 runs (11 atoms, 54 k-points, light settings): from 2.4 min to 2.6 min (both of those: bands at 12 k-points) on 16 vCPUs (Intel Xeon), summing to 7.5 min.", "BoltzTraP2, band interpolation and Boltzmann transport (11 atoms, 24 bands, 152 irreducible k-points): 8 s on 4 vCPUs (AMD EPYC).", "BoltzTraP2, band interpolation and search for valleys (11 atoms, 24 bands, 152 irreducible k-points): 2 s on 4 vCPUs (AMD EPYC).", "Together these used 2.4 vCPU-hours."]}}